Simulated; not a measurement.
{"formula": "Ti3Rh2Pt2", "space_group": "C2/m", "property": "orbital make-up of the electronic states", "method": {"name": "r²SCAN, with Löwdin's projections of the states", "program": "our DFT code", "known_error": "In our tests on 61 crystals, our DFT code and VASP agreed within 0.05 eV on a centre and 1 point on a share nine times in ten, but another choice of orbitals often changes a share by 10 to 60% of itself, and typically moves a centre by 0.1 eV, or by 0.3 for an early metal's d and 0.7 for a metal's p."}, "notes": ["Our DFT code projects the states on free atoms' orbitals, made orthogonal by Löwdin's method, and our own script averages over energy, so counts and shares are approximate.", "A shell's centre is the mean energy of the middle 80% of its filled states, over all its element's atoms, and its marks are the means around their 10% and 90% points. Its count includes its share of the bonds, so a formally empty shell has one too.", "Energies are from the Fermi level, and states are counted down to −12 eV, or −17 for Ti 3d. A shell may have gaps between its marks, so its centre is a mean and needn't be a level. Weight in a distant band can pull a mark far out, and the centre too.", "Densities of states are of both spins, and are converged to about 5%, except beside narrow peaks and in dips. Those at the Fermi level are averaged over about 0.1 eV, so beside a steep edge they take in its tail.", "The rest of the states lies in shells that aren't named, such as most elements' outer s, or in no orbital, as between the atoms. Most metals' empty p shells aren't projected on, so their neighbours' counts and shares take in part of that weight.", "These states are calculated without spin–orbit coupling, which would split Pt 5d."], "values": {"filled_shells": {"Ti 3d": {"electrons_per_atom": 2.8, "centre_eV": -2.64, "lower_mark_eV": -5.3, "upper_mark_eV": -0.4}, "Rh 4d": {"electrons_per_atom": 8.3, "centre_eV": -3.18, "lower_mark_eV": -5.0, "upper_mark_eV": -1.4}, "Pt 5d": {"electrons_per_atom": 8.9, "centre_eV": -4.01, "lower_mark_eV": -5.6, "upper_mark_eV": -1.9}}, "states_at_the_fermi_level_per_eV_per_atom": 0.72, "mean_states_per_eV_per_atom_in_ranges_from_the_fermi_level": {"−1.5 to 0 eV": 0.61, "−0.3 to 0 eV": 0.53, "0 to 0.3 eV": 0.92, "0 to 1.5 eV": 1.11}, "shares_at_the_fermi_level_percent": {"Ti 3d": 61, "Rh 4d": 15, "Pt 5d": 8, "the rest": 15}, "states_at_the_fermi_level_per_eV_per_atom_of_its_element": {"Ti 3d": 1.04, "Rh 4d": 0.39, "Pt 5d": 0.2}}, "structure": {"cell": {"a": 8.535, "b": 3.892, "c": 6.542, "beta": 104.2}, "sites": [["Ti", "2a", 0, 0, 0], ["Ti", "4i", 0.401, 0, 0.2917], ["Rh", "4i", 0.3038, 0, 0.8757], ["Pt", "4i", 0.1306, 0, 0.4132]], "relaxed_in": "r²SCAN", "starting_structure": "a calculated one from the Alexandria database"}, "ground_state": {"method": "r²SCAN", "program": "our DFT code", "energy_above_hull_meV_per_atom": 34, "magnetic_order": "none"}, "notes_on_the_results": {"notes": ["Within 1.5 eV of the Fermi level the density of states, per eV and atom and averaged over about 0.1 eV, is highest (1.67) at the upper end of that range. Within 1.5 eV of the Fermi level it is lowest (0.48) at −0.45 eV."]}, "run_times": {"this_property": ["Our DFT code, r²SCAN single point with density of states (7 atoms, 600 k-points, 3,971-point k-mesh for the density of states): 26 s on 16 vCPUs (AMD EPYC)."]}}